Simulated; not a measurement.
{"series": "Guests put into the same voids of amorphous Ni₆₀Nb₄₀, in which only the guest changes", "guest": "Be", "host": "amorphous Ni₆₀Nb₄₀", "what": "One extra Be atom, put in turn into each cell's roomiest void and the roomiest that lies 4.5 Å or more from that, and the lowest way that was found out of the place in which it comes to rest. That can be the site of a host atom, which it has pushed away. These are single hops, often uphill or with neighbours moving too, and not a path across the film.", "method": "Plane-wave PAW DFT in our DFT code, in neutral cells at the host's own lattice, with a Gaussian smearing of 0.1 eV and no vibrational terms. r²SCAN relaxed the atoms to about 0.025 eV/Å, and ran climbing-image elastic bands to 0.06, at the one k-point (¼, ¼, ¼) and without the program's default test that a top has only one unstable direction. Its energies are single points with a search for lower electronic states, on a shifted 2×2×2 mesh, with a smooth cutoff centred on 510 eV, and are extrapolated to no smearing. PBEsol and RPBE have the same structures, scaled to the host's volume in that functional, with no relaxation or search of their own, so a very low barrier can come out negative. They start from r²SCAN's state, or for a foreign guest from V to Ni afresh, with a moment on it.", "search": "The learned potential PET-MAD-S 1.6 let the guest fall, up to six times, to any lower state that it found within 2 Å or behind a barrier under 0.3 eV. It then pulled it in up to 16 directions until it rested in a well 2 Å or more away, and relaxed up to six of those paths. r²SCAN ran up to four of the lowest. From r²SCAN's start, another learned potential then made bands to up to 32 points around the guest, and r²SCAN ran up to three of the lowest. Where r²SCAN met a lower start, both searches proposed again from there, for up to six rounds in all. r²SCAN's lowest band from the last start that moves the guest 1.8 Å or more is given, with any that ends in a well preferred.", "definitions": "The solution energy is the cell's with the guest, less the host's and that of an atom of the guest's element. Where the host relaxed to a lower state once the guest was taken out, that state is the reference (host_settled_by_eV). The barrier is the path's top over its start, and the top over the element is the sum of those two. Any settling of the glass along the path counts in its top and end. An element's reference is its crystal, relaxed in each functional: hexagonal close-packed Be. A rate is (kT/h) exp(−barrier/kT), with that prefactor assumed, for a guest that is already at the start. It ignores the hop back, and so is no rate of diffusion. Neighbours lie within 0.45 Å of the sum of the two covalent radii. Charges and volumes are Bader's, and are null where the program warned of unstable basins at or beside the guest, and for Be, whose charges proved erratic. Moments are Hirshfeld's, and in a host that is otherwise no magnet a small one on the cell alone may be an artefact. atoms_near lists those within 3.6 Å of the guest, by their x, y and z from it in Å. band is at the one k-point, and gives each image's distance of the guest from its start in Å, and its energy in eV. Of the other bands, an unfinished one was usually stopped as too high, so its top is no saddle, and one to no well ends under 0.05 eV below its top. band's_warnings are the program's own codes. estimated_change_at_a_relaxed_volume_eV comes from the pressures and the bulk modulus, and isn't included in any value.", "lab_check": "This missed its check. In 16 scored cases in glasses of metals alone, the main method's mean barrier was on average 48% from the measured activation energy of diffusion (Hahn et al., 1987; Dörner and Mehrer, 1991; Sharma et al., 1994; Faupel et al., 2003; Rigoni et al., 2024), and too low in all, where our mark was 20%. So these single hops' barriers and rates shouldn't be taken for those of long-range diffusion. Changes between guests in one glass were off by a mean of 0.18 eV, or 65% of their measured size, and 8 of the 8 over 0.3 eV had the right sign. Ag's mean barrier in CuZr was 32% over a doubtful measurement that we had set aside beforehand. No solution energy was checked.", "known_errors": "Sites differ, so in nitrides and carbides a case's mean solution energy has a standard error of about 0.24 eV (34% of its typical size), and its mean barrier one of 0.23 eV (18%). In other hosts those are 0.16 eV (26%) and 0.18 eV (16%). A missed path leaves a barrier too high, and a missed site leaves a solution energy too high and usually its barrier too low. A settling of the glass that no run exposed counts as binding, and leaves a solution energy too low. The later rounds of the search lowered the first round's top by over 0.1 eV in 161 of 791 voids. In 5% of hops the motion across the top is chiefly the host's, so the barrier of the guest's own step may differ. In 15 cases, a search twice as hard from another seed moved 90 solution energies by a mean of 0.24 eV (31% of their mean size): 22 down and 14 up by over 0.1 eV, and at worst by 2.0. It moved 88 barriers by a mean of 0.29 eV (22% of their mean size): 22 down and 24 up by over 0.1 eV, and at worst by 2.5. It moved those 15 cases' mean barriers by a mean of 0.16 eV (12% of their mean size). Going from the one k-point to the mesh moved 1309 barriers of voids and vacancies by a mean of 0.05 eV (5% of their mean size), and a 3×3×3 mesh then moved 16 voids' barriers by a mean of 0.02 eV (1% of their mean size). VASP's r²SCAN, on the same structures, differed from 23 barriers by a mean of 0.005 eV (0.5% of their mean size). The test of a top's order left 13 voids' barriers unchanged, 12 of them in metallic glasses. Three more, in trial cells of nitrides, gave no comparison, as the repeat found a lower start. No larger cell was tried.", "the_host": {"cells": "3 periodic cells with no surface, chosen from four or five for a low energy and no strong Bragg peak, though so small a cell can be partly ordered or demixed. Learned potentials quenched them from the melt (NEP89, under 1 GPa, at about 1, 2 and 6 K/ps). The learned PET-MAD-S 1.6 annealed each briefly and kept whichever of 580 or more local disturbances, swaps of unlike atoms among them, lowered it, and r²SCAN relaxed it to about zero stress. Such a glass can still settle further, and a deposited film can be more porous, less pure or crystalline.", "atoms_in_a_cell": {"Nb": 40, "Ni": 60}, "in_r²SCAN_without_spin": {"density_g_cm3": 8.9, "one_cell's_rough_bulk_modulus_GPa": 210, "states_at_the_Fermi_level_per_eV_and_atom": 0.9, "mean_Bader_charges_e": {"Nb": 0.94, "Ni": -0.62}}}, "over_the_voids": {"solution_energy_eV": {"count": 6, "mean": {"r²SCAN": -0.37, "PBEsol": -0.33, "RPBE": -0.34}, "r²SCAN's_range": [-1.39, 0.53], "r²SCAN's_standard_error": 0.31, "methods'_agreement_beyond_0.05_eV": {"on_each_member's_sign": {"agree": 5, "disagree": 0, "too_close_to_tell": 1}, "on_each_pair's_order": {"agree": 14, "disagree": 0, "too_close_to_tell": 1}}}, "barrier_eV": {"count": 6, "mean": {"r²SCAN": 1.15, "PBEsol": 1.12, "RPBE": 1.04}, "r²SCAN's_range": [0.68, 2.18], "r²SCAN's_standard_error": 0.24, "methods'_agreement_beyond_0.05_eV": {"on_each_member's_sign": {"agree": 6, "disagree": 0}, "on_each_pair's_order": {"agree": 12, "disagree": 0, "too_close_to_tell": 3}}}, "top_over_the_element_eV": {"count": 6, "mean": {"r²SCAN": 0.78, "PBEsol": 0.79, "RPBE": 0.7}, "r²SCAN's_range": [0.0, 1.3], "r²SCAN's_standard_error": 0.18, "methods'_agreement_beyond_0.05_eV": {"on_each_member's_sign": {"agree": 5, "disagree": 0, "too_close_to_tell": 1}, "on_each_pair's_order": {"agree": 15, "disagree": 0}}}}, "voids": [{"cell": 1, "doubts": ["Some of these results are doubtful; see the notes after them."], "solution_energy_eV": {"r²SCAN": 0.04, "PBEsol": 0.2, "RPBE": 0.11}, "barrier_eV": {"r²SCAN": 1.0, "PBEsol": 0.98, "RPBE": 0.92}, "top_over_the_element_eV": {"r²SCAN": 1.04, "PBEsol": 1.18, "RPBE": 1.03}, "end_over_start_eV": {"r²SCAN": 0.55, "PBEsol": 0.56, "RPBE": 0.58}, "log10_of_the_hop's_rate_per_s": {"100 °C": {"r²SCAN": -0.6, "PBEsol": -0.4, "RPBE": 0.5, "spread": 1.1}, "400 °C": {"r²SCAN": 5.7, "PBEsol": 5.8, "RPBE": 6.3, "spread": 0.6}}, "in_r²SCAN": {"start's_distance_from_the_void_Å": 1.6, "at_the_start": {"neighbours": {"Nb": {"count": 4, "shortest_Å": 2.39, "mean_Å": 2.51}, "Ni": {"count": 5, "shortest_Å": 2.14, "mean_Å": 2.23}}, "charge_e": null, "moment_μB": 0.0, "atoms_near": "Ni -1.09 1.03 -1.53; Ni -0.26 -1.38 -1.63; Ni 1.37 0.52 -1.61; Ni -1.66 1.13 0.95; Nb -0.52 -1.22 1.98; Ni 2.26 0.62 0.63; Nb 0.41 2.40 0.15; Nb 1.91 -1.63 -0.03; Nb -2.54 -0.81 -0.54; Nb -0.13 1.65 2.93; Ni 1.85 -0.37 2.82; Nb -0.20 -3.54 -0.26"}, "host_atoms_displaced_over_1_Å_at_the_start": {"Nb": 1}, "rise_in_the_cell's_pressure_on_insertion_GPa": 1.6, "estimated_change_at_a_relaxed_volume_eV": {"solution_energy": -0.05, "barrier": -0.02}, "at_the_top": {"neighbours": {"Nb": {"count": 4, "shortest_Å": 2.52, "mean_Å": 2.56}, "Ni": {"count": 5, "shortest_Å": 2.15, "mean_Å": 2.28}}, "charge_e": null, "moment_μB": 0.0, "atoms_near": "Ni -1.35 -1.17 -1.20; Ni -0.89 -1.59 1.30; Ni 0.65 1.85 -1.14; Ni 0.89 -0.57 -2.07; Ni -0.03 2.07 1.24; Nb 1.19 0.06 2.22; Nb 2.51 0.13 -0.29; Nb -2.02 1.45 -0.51; Nb 1.31 -2.31 -0.07; Nb -2.02 0.84 2.36; Ni -0.68 0.73 -3.16; Ni -3.28 -0.39 0.38"}, "moving_most_across_the_top": "Ni, 4.5 Å from the guest", "at_the_end": {"neighbours": {"Nb": {"count": 4, "shortest_Å": 2.55, "mean_Å": 2.61}, "Ni": {"count": 5, "shortest_Å": 2.14, "mean_Å": 2.28}}, "charge_e": null, "moment_μB": 0.0}, "jump_Å": 2.09, "neighbours_left_behind": 3, "other_atoms_that_moved_over_1_Å": ["Ni 1.9", "Nb 1.8", "Ni 1.8", "Nb 1.5", "Ni 1.1", "Ni 1.1"], "band": [[0.0, 0.0], [0.3, 0.1], [0.7, 0.32], [1.1, 0.66], [1.6, 0.71], [1.8, 0.71], [1.9, 0.7], [2.1, 0.83], [2.1, 1.0], [2.1, 0.76], [2.1, 0.53]], "other_bands'_tops_eV": ["1.18", "1.24", "1.36", "1.39", "1.22 (unfinished)", "1.45 (unfinished)"], "moved_with_spin": false, "rise_in_the_cell's_pressure_from_start_to_top_GPa": 0.25}, "notes_on_the_results": {"doubts": ["The motion across the top is chiefly that of other atoms, so the barrier of the hopping atom's own step may differ."]}}, {"cell": 1, "solution_energy_eV": {"r²SCAN": -1.39, "PBEsol": -1.33, "RPBE": -1.18}, "barrier_eV": {"r²SCAN": 2.18, "PBEsol": 2.1, "RPBE": 1.9}, "top_over_the_element_eV": {"r²SCAN": 0.79, "PBEsol": 0.77, "RPBE": 0.72}, "end_over_start_eV": {"r²SCAN": 0.8, "PBEsol": 0.81, "RPBE": 0.76}, "log10_of_the_hop's_rate_per_s": {"100 °C": {"r²SCAN": -16.5, "PBEsol": -15.5, "RPBE": -12.8, "spread": 3.7}, "400 °C": {"r²SCAN": -3.2, "PBEsol": -2.6, "RPBE": -1.1, "spread": 2.1}}, "in_r²SCAN": {"start's_distance_from_the_void_Å": 0.4, "at_the_start": {"neighbours": {"Nb": {"count": 4, "shortest_Å": 2.67, "mean_Å": 2.74}, "Ni": {"count": 6, "shortest_Å": 2.1, "mean_Å": 2.21}}, "charge_e": null, "moment_μB": 0.0, "atoms_near": "Ni -0.19 -1.96 0.75; Ni 1.46 0.72 -1.35; Ni -1.36 0.83 1.45; Ni -1.00 0.44 -1.92; Ni 1.11 1.57 1.18; Ni 0.30 -1.69 -1.70; Nb -0.26 2.58 -0.64; Nb 2.36 -1.35 -0.07; Nb -2.42 -1.16 -0.49; Nb 1.03 -0.64 2.56; Nb -2.87 1.87 -0.55; Ni 3.21 0.58 1.44; Nb -2.07 -1.48 2.54"}, "host_atoms_displaced_over_1_Å_at_the_start": {}, "rise_in_the_cell's_pressure_on_insertion_GPa": 0.95, "estimated_change_at_a_relaxed_volume_eV": {"solution_energy": -0.02, "barrier": -0.02}, "at_the_top": {"neighbours": {"Nb": {"count": 4, "shortest_Å": 2.38, "mean_Å": 2.67}, "Ni": {"count": 4, "shortest_Å": 1.95, "mean_Å": 2.19}}, "charge_e": null, "moment_μB": 0.0, "atoms_near": "Ni -1.79 0.57 -0.50; Ni 1.55 1.28 -0.45; Ni -0.02 -1.88 -1.05; Nb 1.73 -1.20 1.11; Ni -1.54 0.19 2.09; Nb -0.14 2.29 1.30; Nb -1.73 -1.80 0.90; Nb -0.06 2.03 -2.23; Ni 0.64 0.41 3.06; Ni -0.76 -0.24 -3.05; Ni 1.66 0.31 -2.91; Ni 2.54 1.19 1.91; Nb 2.55 -1.72 -1.68; Ni -1.67 3.08 -0.39; Nb -2.62 -1.48 -1.89; Ni 3.55 0.17 -0.19; Ni 0.35 -3.46 0.91"}, "moving_most_across_the_top": "the guest", "at_the_end": {"neighbours": {"Nb": {"count": 5, "shortest_Å": 2.6, "mean_Å": 2.7}, "Ni": {"count": 4, "shortest_Å": 2.09, "mean_Å": 2.31}}, "charge_e": null, "moment_μB": 0.0}, "jump_Å": 2.33, "neighbours_left_behind": 8, "other_atoms_that_moved_over_1_Å": ["Ni 1.9"], "band": [[0.0, 0.0], [0.3, 0.35], [0.8, 1.42], [1.7, 2.11], [2.4, 1.64], [2.7, 1.36], [2.7, 1.7], [2.8, 1.76], [2.6, 1.62], [2.4, 1.08], [2.3, 0.83]], "other_bands'_tops_eV": ["2.11", "2.11", "2.32", "1.93 (to no well)", "2.43 (unfinished)"], "moved_with_spin": false, "rise_in_the_cell's_pressure_from_start_to_top_GPa": 0.4}}, {"cell": 2, "solution_energy_eV": {"r²SCAN": 0.53, "PBEsol": 0.53, "RPBE": 0.42}, "barrier_eV": {"r²SCAN": 0.77, "PBEsol": 0.73, "RPBE": 0.72}, "top_over_the_element_eV": {"r²SCAN": 1.3, "PBEsol": 1.26, "RPBE": 1.13}, "end_over_start_eV": {"r²SCAN": -0.3, "PBEsol": -0.32, "RPBE": -0.26}, "log10_of_the_hop's_rate_per_s": {"100 °C": {"r²SCAN": 2.5, "PBEsol": 3.0, "RPBE": 3.2, "spread": 0.7}, "400 °C": {"r²SCAN": 7.4, "PBEsol": 7.7, "RPBE": 7.8, "spread": 0.4}}, "in_r²SCAN": {"start's_distance_from_the_void_Å": 0.7, "at_the_start": {"neighbours": {"Nb": {"count": 5, "shortest_Å": 2.3, "mean_Å": 2.43}, "Ni": {"count": 4, "shortest_Å": 2.0, "mean_Å": 2.31}}, "charge_e": null, "moment_μB": 0.0, "atoms_near": "Ni -1.66 -0.88 -0.69; Nb 1.08 0.26 2.02; Ni 2.27 -0.49 -0.30; Nb 0.53 -0.37 -2.27; Ni -1.06 1.45 -1.54; Nb 1.22 2.12 -0.05; Nb -1.85 1.30 0.99; Ni -1.41 -1.20 1.74; Nb 0.34 -2.52 0.29; Ni -0.83 -2.62 -2.09; Ni 2.33 -1.97 1.67; Ni -0.08 2.51 2.44"}, "host_atoms_displaced_over_1_Å_at_the_start": {}, "rise_in_the_cell's_pressure_on_insertion_GPa": 1.26, "estimated_change_at_a_relaxed_volume_eV": {"solution_energy": -0.03, "barrier": -0.01}, "at_the_top": {"neighbours": {"Nb": {"count": 4, "shortest_Å": 2.36, "mean_Å": 2.53}, "Ni": {"count": 4, "shortest_Å": 2.11, "mean_Å": 2.25}}, "charge_e": null, "moment_μB": 0.0, "atoms_near": "Ni -2.03 0.11 -0.56; Ni 2.04 0.53 -0.27; Ni 1.06 -1.79 -1.09; Nb 0.03 0.70 -2.25; Nb -0.58 -2.18 0.73; Nb 0.47 1.23 1.99; Ni 1.60 -1.01 1.48; Ni -2.05 -0.37 1.86; Ni -1.31 -1.77 -1.87; Nb 0.64 2.92 -0.08; Ni -1.64 2.42 -1.55; Nb -2.38 2.12 0.98"}, "moving_most_across_the_top": "the guest", "at_the_end": {"neighbours": {"Nb": {"count": 3, "shortest_Å": 2.33, "mean_Å": 2.49}, "Ni": {"count": 5, "shortest_Å": 2.05, "mean_Å": 2.16}}, "charge_e": null, "moment_μB": 0.0}, "jump_Å": 2.88, "neighbours_left_behind": 6, "other_atoms_that_moved_over_1_Å": [], "band": [[0.0, 0.0], [0.1, 0.18], [0.6, 0.63], [1.1, 0.78], [1.5, 0.68], [1.9, 0.33], [2.5, -0.14], [2.9, -0.28]], "other_bands'_tops_eV": ["0.78", "1.28", "1.40", "1.08 (unfinished)", "1.08 (unfinished)", "1.08 (unfinished)"], "moved_with_spin": false, "rise_in_the_cell's_pressure_from_start_to_top_GPa": 0.22}}, {"cell": 2, "solution_energy_eV": {"r²SCAN": 0.25, "PBEsol": 0.26, "RPBE": 0.12}, "barrier_eV": {"r²SCAN": 0.68, "PBEsol": 0.68, "RPBE": 0.69}, "top_over_the_element_eV": {"r²SCAN": 0.93, "PBEsol": 0.94, "RPBE": 0.81}, "end_over_start_eV": {"r²SCAN": 0.23, "PBEsol": 0.24, "RPBE": 0.36}, "log10_of_the_hop's_rate_per_s": {"100 °C": {"r²SCAN": 3.7, "PBEsol": 3.7, "RPBE": 3.5, "spread": 0.2}, "400 °C": {"r²SCAN": 8.0, "PBEsol": 8.1, "RPBE": 8.0, "spread": 0.1}}, "in_r²SCAN": {"start's_distance_from_the_void_Å": 1.0, "at_the_start": {"neighbours": {"Nb": {"count": 5, "shortest_Å": 2.32, "mean_Å": 2.47}, "Ni": {"count": 4, "shortest_Å": 2.15, "mean_Å": 2.25}}, "charge_e": null, "moment_μB": 0.0, "atoms_near": "Ni 1.70 -1.26 -0.36; Ni -0.32 -1.98 0.90; Ni -0.46 1.68 1.48; Nb 1.96 1.23 -0.11; Nb -2.23 0.00 0.79; Ni 0.55 0.46 -2.26; Nb -0.87 -1.58 -1.64; Nb 1.28 -0.30 2.24; Nb -0.88 2.28 -0.95; Ni -1.14 -0.60 3.01; Ni -1.97 0.79 -2.80"}, "host_atoms_displaced_over_1_Å_at_the_start": {}, "rise_in_the_cell's_pressure_on_insertion_GPa": 1.32, "estimated_change_at_a_relaxed_volume_eV": {"solution_energy": -0.04, "barrier": -0.01}, "at_the_top": {"neighbours": {"Nb": {"count": 5, "shortest_Å": 2.3, "mean_Å": 2.57}, "Ni": {"count": 4, "shortest_Å": 2.13, "mean_Å": 2.31}}, "charge_e": null, "moment_μB": 0.0, "atoms_near": "Ni -0.37 -2.09 0.10; Ni -0.72 1.92 0.63; Nb -2.29 -0.11 -0.18; Ni -0.96 -0.65 2.01; Nb 1.81 0.67 -1.30; Nb 1.82 -0.58 1.41; Ni 1.67 -1.78 -0.97; Ni 1.42 1.75 1.49; Nb -0.77 2.02 -1.87; Nb -0.68 -1.60 -2.40; Ni 0.66 -2.66 2.29; Ni 0.58 0.41 -3.50"}, "moving_most_across_the_top": "the guest", "at_the_end": {"neighbours": {"Nb": {"count": 5, "shortest_Å": 2.62, "mean_Å": 2.72}, "Ni": {"count": 4, "shortest_Å": 2.05, "mean_Å": 2.18}}, "charge_e": null, "moment_μB": 0.0}, "jump_Å": 3.24, "neighbours_left_behind": 6, "other_atoms_that_moved_over_1_Å": ["Ni 1.7", "Ni 1.4"], "band": [[0.0, 0.0], [0.5, 0.36], [0.9, 0.69], [1.4, 0.42], [1.9, 0.08], [2.1, -0.02], [2.2, 0.22], [2.3, 0.45], [2.5, 0.47], [2.9, 0.37], [3.2, 0.27]], "band's_warnings": ["neb_end_point"], "other_bands'_tops_eV": ["0.69", "0.69", "0.69", "0.95", "0.95 (unfinished)"], "moved_with_spin": false, "rise_in_the_cell's_pressure_from_start_to_top_GPa": 0.14}}, {"cell": 3, "took_the_site_of_a_host_atom": "Ni", "solution_energy_eV": {"r²SCAN": -0.89, "PBEsol": -0.89, "RPBE": -0.78}, "barrier_eV": {"r²SCAN": 1.52, "PBEsol": 1.47, "RPBE": 1.3}, "top_over_the_element_eV": {"r²SCAN": 0.63, "PBEsol": 0.59, "RPBE": 0.52}, "end_over_start_eV": {"r²SCAN": 1.25, "PBEsol": 1.23, "RPBE": 1.07}, "log10_of_the_hop's_rate_per_s": {"100 °C": {"r²SCAN": -7.6, "PBEsol": -7.0, "RPBE": -4.7, "spread": 2.9}, "400 °C": {"r²SCAN": 1.8, "PBEsol": 2.1, "RPBE": 3.4, "spread": 1.6}}, "in_r²SCAN": {"start's_distance_from_the_void_Å": 2.6, "at_the_start": {"neighbours": {"Nb": {"count": 4, "shortest_Å": 2.6, "mean_Å": 2.75}, "Ni": {"count": 6, "shortest_Å": 2.1, "mean_Å": 2.26}}, "charge_e": null, "moment_μB": 0.0, "atoms_near": "Ni 1.54 0.85 1.16; Ni -2.11 0.31 -0.02; Ni -0.63 0.47 -2.09; Ni -1.12 -1.51 1.30; Ni -0.86 0.95 2.02; Ni 1.35 1.62 -1.13; Nb 2.03 -1.21 -1.08; Nb -1.36 -1.95 -1.28; Nb -0.67 2.74 -0.04; Nb 1.33 -1.41 2.11; Ni 0.59 -3.10 0.40"}, "host_atoms_displaced_over_1_Å_at_the_start": {"Ni": 1}, "rise_in_the_cell's_pressure_on_insertion_GPa": 0.96, "estimated_change_at_a_relaxed_volume_eV": {"solution_energy": -0.02, "barrier": -0.01}, "at_the_top": {"neighbours": {"Nb": {"count": 4, "shortest_Å": 2.36, "mean_Å": 2.52}, "Ni": {"count": 4, "shortest_Å": 2.0, "mean_Å": 2.23}}, "charge_e": null, "moment_μB": 0.0, "atoms_near": "Ni -1.08 1.54 -0.68; Ni 0.20 0.81 1.99; Ni 0.44 -2.15 -0.40; Nb 2.13 -0.69 0.74; Nb -1.99 -1.36 0.30; Ni 1.07 2.24 0.41; Nb 1.34 1.31 -1.77; Nb -0.89 -0.79 -2.45; Ni -2.20 1.03 1.52; Ni 1.63 -1.00 -2.23; Ni 0.29 -2.45 2.01; Ni -1.45 -0.84 2.85; Ni -3.08 0.30 -1.67"}, "moving_most_across_the_top": "the guest", "at_the_end": {"neighbours": {"Nb": {"count": 4, "shortest_Å": 2.34, "mean_Å": 2.39}, "Ni": {"count": 4, "shortest_Å": 2.1, "mean_Å": 2.18}}, "charge_e": null, "moment_μB": 0.0}, "jump_Å": 2.38, "neighbours_left_behind": 6, "other_atoms_that_moved_over_1_Å": ["Ni 2.0"], "band": [[0.0, 0.0], [0.1, 0.06], [0.2, 0.23], [0.5, 0.46], [0.7, 0.75], [1.0, 1.11], [1.2, 1.34], [1.6, 1.58], [1.7, 1.61], [2.1, 1.46], [2.4, 1.35]], "other_bands'_tops_eV": ["1.61", "1.90 (unfinished)", "2.05 (unfinished)", "2.07 (unfinished)"], "moved_with_spin": false, "rise_in_the_cell's_pressure_from_start_to_top_GPa": 0.25}}, {"cell": 3, "solution_energy_eV": {"r²SCAN": -0.76, "PBEsol": -0.78, "RPBE": -0.7}, "barrier_eV": {"r²SCAN": 0.77, "PBEsol": 0.76, "RPBE": 0.72}, "top_over_the_element_eV": {"r²SCAN": 0.0, "PBEsol": -0.01, "RPBE": 0.01}, "end_over_start_eV": {"r²SCAN": 0.36, "PBEsol": 0.37, "RPBE": 0.37}, "log10_of_the_hop's_rate_per_s": {"100 °C": {"r²SCAN": 2.5, "PBEsol": 2.6, "RPBE": 3.2, "spread": 0.7}, "400 °C": {"r²SCAN": 7.4, "PBEsol": 7.4, "RPBE": 7.8, "spread": 0.4}}, "in_r²SCAN": {"start's_distance_from_the_void_Å": 0.4, "at_the_start": {"neighbours": {"Nb": {"count": 4, "shortest_Å": 2.48, "mean_Å": 2.61}, "Ni": {"count": 5, "shortest_Å": 2.08, "mean_Å": 2.22}}, "charge_e": null, "moment_μB": 0.0, "atoms_near": "Ni -1.41 -0.66 -1.37; Ni -0.48 -2.06 0.45; Ni 2.11 0.51 0.12; Ni -0.62 -0.02 2.09; Nb 0.26 2.26 0.98; Ni -1.53 1.80 -0.83; Nb 1.14 -1.49 -1.81; Nb 0.50 1.40 -2.16; Ni -2.54 -0.41 0.91; Nb 1.54 -1.36 1.82; Ni 1.70 0.92 2.74"}, "host_atoms_displaced_over_1_Å_at_the_start": {}, "rise_in_the_cell's_pressure_on_insertion_GPa": 0.89, "estimated_change_at_a_relaxed_volume_eV": {"solution_energy": -0.02, "barrier": -0.01}, "at_the_top": {"neighbours": {"Nb": {"count": 3, "shortest_Å": 2.42, "mean_Å": 2.74}, "Ni": {"count": 6, "shortest_Å": 2.04, "mean_Å": 2.23}}, "charge_e": null, "moment_μB": 0.0, "cell's_moment_μB": 1.5, "atoms_near": "Ni -0.14 -1.17 -1.67; Ni -1.50 -1.15 0.87; Ni 0.57 -0.58 1.92; Ni -0.47 1.57 -1.30; Nb 1.49 1.77 0.70; Ni 0.75 -2.41 0.19; Ni -1.59 1.79 0.88; Nb -2.51 0.14 -1.24; Nb 1.64 0.91 -2.33; Ni 3.20 -0.04 -0.11; Nb -0.50 1.26 3.16; Ni -0.73 0.48 -3.44"}, "moving_most_across_the_top": "the guest", "at_the_end": {"neighbours": {"Nb": {"count": 4, "shortest_Å": 2.5, "mean_Å": 2.65}, "Ni": {"count": 5, "shortest_Å": 2.01, "mean_Å": 2.14}}, "charge_e": null, "moment_μB": 0.0}, "jump_Å": 2.29, "neighbours_left_behind": 5, "other_atoms_that_moved_over_1_Å": [], "band": [[0.0, 0.0], [0.3, 0.14], [0.8, 0.56], [1.3, 0.69], [1.7, 0.63], [2.0, 0.44], [2.3, 0.32]], "other_bands'_tops_eV": ["0.69", "0.70", "2.24 (unfinished)"], "moved_with_spin": false, "rise_in_the_cell's_pressure_from_start_to_top_GPa": 0.32}}], "run_times": ["a search for paths on the learned potential PET-MAD-S 1.6 (101 atoms): 5,153 s on 16 vCPUs (AMD EPYC).", "r²SCAN relaxations and elastic bands in our DFT code, for a guest in a void, 15 runs (101 atoms): 24 to 87 s each on one H100.", "searches for saddles and their ends with a learned potential, and not DFT, 7 runs (101 atoms): 48 to 119 s each on one shared H100.", "a search for paths on the learned potential PET-MAD-S 1.6, 2 runs (101 atoms): 1,728 to 2,580 s each on 4 vCPUs (AMD EPYC).", "searches for lower electronic states, and single points in r²SCAN, PBEsol and RPBE, in our DFT code, 6 runs (101 atoms): 112 to 155 s each on one H100.", "r²SCAN relaxation of an element's crystal in our DFT code (2 atoms): 7 s on 8 vCPUs (AMD EPYC).", "PBEsol relaxation of an element's crystal in our DFT code (2 atoms): 6 s on 8 vCPUs (AMD EPYC).", "RPBE relaxation of an element's crystal in our DFT code (2 atoms): 6 s on 8 vCPUs (AMD EPYC).", "searches for lower electronic states, and single points in r²SCAN, PBEsol and RPBE, in our DFT code, 3 runs (100 atoms): 40 to 52 s each on one H200."]}